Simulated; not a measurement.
{"title": "HCl replacing H on (*C)₂(*CH)CH, on diamond(100)-(2×1), with one H on each dimer atom", "sort": "exchange of an end group", "process": "chemical etching, by neutral molecules or atoms in a vacuum, with no ions, light or solvent", "equation": "(*C)₂(*CH)CH + HCl(g) → (*C)₂(*CH)CCl + H₂(g)", "notation": "A star marks an atom that is bound to the rest of the solid, a dot a dangling bond, and (g) one molecule or atom in the gas.", "surface": "diamond(100)-(2×1), with one H on each dimer atom.", "molecules": ["HCl, hydrogen chloride"], "series": [{"series": "A molecule breaks one of a surface atom's bonds (the proton's relay: none; the surface: diamond(100)-(2×1), with one H on each dimer atom; the site: 1; the bond: to H; the atom's end groups: H; the atom's bonds to the solid: 3)", "what_changes": "the etchant", "here": "HCl"}, {"series": "A molecule breaks one of a surface atom's bonds (the etchant: HCl; the proton's relay: none; the atom's end groups: H; the atom's bonds to the solid: 3; the kind of bond: an end group's)", "what_changes": "the surface and its site", "here": "diamond(100)-(2×1), with one H on each dimer atom; site 1; (*C)₂(*CH)CH; bond to H"}], "method": {"slab": "The slab was cut from the bulk crystal, with 8 atomic layers and a back of H-ended dimers. The lowest 3 layers and their H are held. For this record DFT relaxed all but the 64 held atoms of the slab's 160 (C₁₂₈H₃₂), in a periodic cell of 10.06 by 10.06 Å at 90° (1.01 nm²) that is 25 Å high. The cell's sides and the held atoms' places were set beforehand, with our DFT code, another plane-wave PAW code.", "dft": "Plane-wave PAW DFT in VASP 6.6.1, with a cutoff of 500 eV, a 2×2 mesh of k-points shifted from Γ by 0.5 and 0.5 of a step, Gaussian smearing of 0.01 eV and a dipole correction. Each gas is one molecule in a box, at the same cutoff. The PAW datasets are VASP's C_GW_new, Cl_h and H_GW, whose projectors are applied in real space on slabs. Structures were converged on r²SCAN+rVV10's own forces, to 0.03 eV/Å unless a doubt says otherwise, by our optimiser, in which a learned potential only chooses the next point. Each energy is then a single point from a fresh start, with its total moment held at a whole number. Where a closed shell on a slab had orbitals that polarise easily, or a narrow gap, a start with opposed moments was tried too, and a triplet if that won, if the gap was narrow or, in r²SCAN+rVV10, if one atom had filled and empty levels close together. A molecule with a small gap was tried at other total moments. Other methods began from r²SCAN+rVV10's moments, and on a slab kept an open shell's total. The lowest state is given, and that search can miss a lower one. The values in HSE06-D3(BJ), rev-vdW-DF2 and RPBE are such single points on r²SCAN+rVV10's structures, and not those methods' own minima or saddles. RPBE has no dispersion term, so can put a state that dispersion binds, as it does a large adsorbed molecule, far too high. Short launches in RPBE start each run, seed its spins, and print the charges of r²SCAN+rVV10's orbitals, which they then hold still. Their energies and forces, of which VASP can warn, aren't used. HSE06's exact exchange is on VASP's coarser grid (PRECFOCK = Fast), which by an estimate puts about 1% of such cases off by 0.02 to 0.05 eV, or over 10% of a small value.", "search": "Paths were searched with the potential PET-MAD (PET-MAD-S 1.6, learned from r²SCAN without spin), with D3(BJ) added. From 1 choice of reacting atoms it relaxed 112 poses with the bonds half made, tried to climb from 5 of them to saddles, and drove the bonds from 26 other starts, and found 5 paths, repeats included. 3 of the lowest paths were then tried in DFT. The record gives one that runs downhill from the gas if there is one, and otherwise the lowest, preferring those without side reactions. Each saddle has a negative curvature in DFT, and was followed down on both sides. A lower path, or another reaction altogether, may exist. Any barrier between the gas and the path's start wasn't searched for in DFT. Beside those counts, a second search from 22 new starts, with another learned potential, offered DFT one further path. The lowest product was also sought by a second search, from new starts.", "clusters": "A value “on a cluster” is the slab's in HSE06-D3(BJ), plus the named method's less HSE06-D3(BJ)'s on C4H11Cl, which is cut from each structure around the reacting atoms, with H on its 8 cut bonds. A gas is its own cluster. Those runs are PySCF's, all-electron and scalar-relativistic (X2C), with density fitting and no counterpoise correction. The functionals are in x2c-TZVPPall with added diffuse functions, and the VV10 and rVV10 terms are evaluated on densities that were converged without them. CCSD(T) is on restricted Hartree–Fock orbitals in x2c-TZVPPall, with a frozen core, and without the empty natural orbitals that MP2 and HSE06 hardly fill. MP2 adds those orbitals and the step to x2c-QZVPPall with diffuse functions, without extrapolating. Whatever the cluster leaves out, such as most of a molecule's binding by dispersion, stays the hybrid's. As a test of the cut, the change from r²SCAN+rVV10 to HSE06-D3(BJ) in the barrier differs by 0.04 eV between cluster and slab, or 1% of that value. In six steps of deposition, ωB97M-V's values on a cluster lay a mean 0.07 eV (6%) from its values on the whole slab in our DFT code, mostly binding more, and 0.19 eV (25%) for one adsorption.", "zero_point_terms": "They are harmonic, from the vibrations of 8 atoms at and around the reacting bonds, with all the others held. DFT's are from central differences of 0.03 Å, which soften the turning of an X–H, so that a free H₂'s or HF's reads up to about 200i cm⁻¹. "}, "known_errors": ["Where 17 saddles from the same search were set against experiments, mostly for small molecules on silicon and metals, r²SCAN+rVV10's energy from the gas was off by 0.38 eV on average (70% of their mean size), and too low in 16. Against seven measured activation energies of eliminations from silanes, halodisilanes and germanes in the gas, r²SCAN+rVV10 with zero-point terms was off by 0.18 eV on average (8%), and missed our mark on the changes between like reactions (0.28 eV off, or about 100% of their mean size). On those molecules ωB97M-V (7%) and CCSD(T) (5%) met our marks. The highest step of one atom's removal didn't predict the measured activation energies of eight whole etches of Si and SiO₂, and missed our mark. Three of those, all by halogens or their atoms, had a stage for which no path to a stable product was found, and the other five were off by 0.8 eV on average (about 80%). These checks, and any counts of repeated searches, are from calculations in our DFT code, another code. The quickest 26 of 28 steps that were searched afresh in both codes had the same sort of outcome, though in one a search found only a part of the path. Their r²SCAN+rVV10 barriers and other energies differed by a mean 0.018 eV (under 2%), and by at most 0.05 eV but for two reaction energies (0.13 and 0.28 eV), whose searches probably found different products. The other 2 weren't compared.", "In a random 44 steps with a whole barrier, a harder search from another seed moved that by a mean 0.04 eV (3%), and lowered no highest saddle by over 0.05 eV, but in two it found only a barrier 0.3 or 0.5 eV (5 or 48%) higher. Of eight with a partial or stray path, it lowered one by 1.05 eV (75% of those barriers' mean). Of 11 with no barrier, it gave a saddle in one. ", "Energies are electronic ones, extrapolated to no smearing, with no zero-point, thermal or entropy terms and no spin–orbit coupling. They hold for this slab and coverage, and the slab's size wasn't varied for this case."], "reacting_bonds": {"mechanism_searched": "The reacting C atom gains Cl, and the H atom from which it parts gains H.", "site_and_mechanism": "directly", "bonds_to_form": ["C113–Cl161", "H145–H162"], "bonds_to_break": ["Cl161–H162", "C113–H145"]}, "outcome": "One saddle was found on the path.", "values": [{"quantity": "barrier", "definition": "The energy of the saddle less that of the path's start.", "eV": {"r²SCAN+rVV10": 3.21, "CCSD(T) on a cluster": 3.86, "HSE06-D3(BJ)": 3.47, "rev-vdW-DF2": 3.03, "RPBE": 3.15, "ωB97M-V on a cluster": 3.6}, "agreement": "The slab's 3 methods with dispersion span 0.44 eV, or 14% of r²SCAN+rVV10's value.", "zero_point_term_to_add_eV": {"r²SCAN+rVV10": -0.17}}, {"quantity": "saddle's energy from the gas", "definition": "The energy of the saddle less that of the reactants apart. It's negative where the saddle lies below the gas's level.", "eV": {"r²SCAN+rVV10": 3.06, "CCSD(T) on a cluster": 3.72, "HSE06-D3(BJ)": 3.32, "rev-vdW-DF2": 2.9, "RPBE": 3.22, "ωB97M-V on a cluster": 3.46}, "agreement": "The slab's 3 methods with dispersion agree on the sign, and span 0.42 eV, or 14% of r²SCAN+rVV10's value. RPBE, without dispersion, has the same sign as r²SCAN+rVV10.", "zero_point_term_to_add_eV": {"r²SCAN+rVV10": -0.16}}, {"quantity": "reverse barrier", "definition": "The energy of the saddle less that of the path's end.", "eV": {"r²SCAN+rVV10": 2.53, "CCSD(T) on a cluster": 3.15, "HSE06-D3(BJ)": 2.73, "rev-vdW-DF2": 2.45, "RPBE": 2.26, "ωB97M-V on a cluster": 2.89}, "agreement": "The slab's 3 methods with dispersion span 0.28 eV, or 11% of r²SCAN+rVV10's value.", "zero_point_term_to_add_eV": {"r²SCAN+rVV10": -0.01}}, {"quantity": "largest rise", "definition": "Each method's own largest rise from one state to a later one, between the reactants and the products, among the states that it calculated. In r²SCAN+rVV10 it's from the path's start to the saddle.", "eV": {"r²SCAN+rVV10": 3.21, "CCSD(T) on a cluster": 3.86, "HSE06-D3(BJ)": 3.47, "rev-vdW-DF2": 3.03, "RPBE": 3.22, "ωB97M-V on a cluster": 3.6}, "agreement": "The slab's 3 methods with dispersion span 0.44 eV, or 14% of r²SCAN+rVV10's value.", "zero_point_term_to_add_eV": {"r²SCAN+rVV10": -0.17}}, {"quantity": "adsorption energy", "definition": "The energy of the path's start less that of the reactants apart. It's negative where the gas binds, before it reacts. Only places near the reacting sites were searched.", "eV": {"r²SCAN+rVV10": -0.15, "CCSD(T) on a cluster": -0.14, "HSE06-D3(BJ)": -0.16, "rev-vdW-DF2": -0.13, "RPBE": 0.07, "ωB97M-V on a cluster": -0.14}, "agreement": "The slab's 3 methods with dispersion agree on the sign, and span 0.03 eV, or 20% of r²SCAN+rVV10's value. RPBE, without dispersion, has the opposite sign to r²SCAN+rVV10.", "zero_point_term_to_add_eV": {"r²SCAN+rVV10": 0.01}}, {"quantity": "reaction energy", "definition": "The energy of the products apart less that of the reactants apart. It's negative where the step releases energy. The surface after was relaxed from this path's end, and may not be in its lowest form.", "eV": {"r²SCAN+rVV10": 0.57, "CCSD(T) on a cluster": 0.63, "HSE06-D3(BJ)": 0.64, "rev-vdW-DF2": 0.5, "RPBE": 0.94, "ωB97M-V on a cluster": 0.62}, "agreement": "The slab's 3 methods with dispersion agree on the sign, and span 0.14 eV, or 25% of r²SCAN+rVV10's value. RPBE, without dispersion, has the same sign as r²SCAN+rVV10.", "zero_point_term_to_add_eV": {"r²SCAN+rVV10": -0.19}}, {"quantity": "reaction energy before anything leaves", "definition": "The energy of the path's end less that of the reactants apart.", "eV": {"r²SCAN+rVV10": 0.53, "CCSD(T) on a cluster": 0.57, "HSE06-D3(BJ)": 0.58, "rev-vdW-DF2": 0.45, "RPBE": 0.96, "ωB97M-V on a cluster": 0.57}, "agreement": "The slab's 3 methods with dispersion agree on the sign, and span 0.13 eV, or 25% of r²SCAN+rVV10's value. RPBE, without dispersion, has the same sign as r²SCAN+rVV10.", "zero_point_term_to_add_eV": {"r²SCAN+rVV10": -0.15}}, {"quantity": "desorption energy of what leaves", "definition": "The energy of the products apart less that of the path's end. It includes the surface's relaxation afterwards, and no barrier to it was searched for.", "eV": {"r²SCAN+rVV10": 0.05, "CCSD(T) on a cluster": 0.06, "HSE06-D3(BJ)": 0.06, "rev-vdW-DF2": 0.05, "RPBE": -0.03, "ωB97M-V on a cluster": 0.05}, "agreement": "The slab's 3 methods with dispersion agree on the sign, and span 0.01 eV.", "zero_point_term_to_add_eV": {"r²SCAN+rVV10": -0.04}}], "rate_constants": {"about": "log₁₀ of rates in s⁻¹ over one saddle at one site, by harmonic transition-state theory. Each takes its method's energies, and r²SCAN+rVV10's quantum vibrations of the atoms that the zero-point terms cover, with those under 50 cm⁻¹ raised to that. The spread is that of the methods with dispersion. It isn't the whole error, since tunnelling, other paths, anharmonic motion and the other atoms' entropy are left out. None is given where a barrier is too low for the theory, or from a molecule that the method binds by under 3kT. They haven't been checked against measurements, and aren't rates of growth or etching.", "tables": [{"of": "From the gas over the saddle. It's for a free site and an ideal gas at 1 Torr, and holds while adsorbed molecules mostly desorb again. None is given where they would mostly fill the site.", "rates": [{"celsius": 25, "log10_per_second": {"r²SCAN+rVV10": -45.6, "CCSD(T) on a cluster": -56.6, "HSE06-D3(BJ)": -49.9, "rev-vdW-DF2": -42.8, "RPBE": -48.2, "ωB97M-V on a cluster": -52.3}, "spread_in_decades": 13.8}, {"celsius": 250, "log10_per_second": {"r²SCAN+rVV10": -24.1, "CCSD(T) on a cluster": -30.4, "HSE06-D3(BJ)": -26.6, "rev-vdW-DF2": -22.5, "RPBE": -25.6, "ωB97M-V on a cluster": -27.9}, "spread_in_decades": 7.9}, {"celsius": 600, "log10_per_second": {"r²SCAN+rVV10": -12.4, "CCSD(T) on a cluster": -16.2, "HSE06-D3(BJ)": -13.9, "rev-vdW-DF2": -11.4, "RPBE": -13.3, "ωB97M-V on a cluster": -14.7}, "spread_in_decades": 4.8}]}, {"of": "From the path's start over the saddle. The molecule can desorb instead, so this doesn't rank gases by how readily they react.", "rates": [{"celsius": 25, "log10_per_second": {"r²SCAN+rVV10": -39.6, "CCSD(T) on a cluster": -50.5, "HSE06-D3(BJ)": -44.0, "rev-vdW-DF2": -36.4, "RPBE": null, "ωB97M-V on a cluster": -46.1}, "spread_in_decades": 14.1}, {"celsius": 250, "log10_per_second": {"r²SCAN+rVV10": -17.3, "CCSD(T) on a cluster": null, "HSE06-D3(BJ)": -19.8, "rev-vdW-DF2": null, "RPBE": null, "ωB97M-V on a cluster": null}}]}]}, "notes": ["A separate search over sites and conformers found no product of this equation alone that lies more than 0.05 eV below this path's."], "states": {"about": "All of these are r²SCAN+rVV10's, unless a key names another method. An atom's number is its place in the cell, and a bonded neighbour is any atom within about 1.3 times the sum of the covalent radii, which at a saddle can be a mere contact. Energies count from the surface before the step, with any arriving gas far away. An imaginary wavenumber is from DFT's curvature along a direction that the optimiser's model gave, so its size is roughly a lower limit. Stiff vibrations are the harmonic ones above 1300 cm⁻¹, of the atoms around the reacting bonds alone. A slab's gap and edges are those of the whole thin slab at its k-points, surface states and underside included, so they aren't the material's own. Those points omit Γ, so they can overstate even the slab's gap, and serve only to compare states. Where a molecule has no bound empty level, its LUMO is a state of its box. The dipole is the whole cell's, and is positive where its positive end is on top. Bader's charges are from VASP's smooth valence density, in basins that critic2 found, and in tests lay up to 0.23 e from those of our DFT code (about 6% of Si's, and 10% of H's). Bader's charges are left out where their basins were doubtful, and on a slab with covalent bonds between like atoms, where their signs can mislead. Hirshfeld's are on another scale, and are usually several times smaller. ", "in_order": [{"state": "the surface before the step", "is": "a minimum", "lengths_Å": {"C113–H145": 1.1}, "stiff_vibrations_per_cm": [3018, 3030], "bonded_neighbours_Å": {"C113": "H145 1.10, C98 1.54, C102 1.54, C116 1.62", "H145": "C113 1.10"}, "bader_charges_e": {"C113": 0.03, "H145": -0.04}, "hirshfeld_charges_e": {"C113": -0.03, "H145": 0.03}, "gap_eV": {"r²SCAN+rVV10": 4.36, "HSE06-D3(BJ)": 4.62}, "band_edges_from_the_vacuum_eV": {"r²SCAN+rVV10": {"highest_filled": -4.66, "lowest_empty": -0.3}, "HSE06-D3(BJ)": {"highest_filled": -5.11, "lowest_empty": -0.49}}, "dipole_e_Å": 0.0}, {"state": "the arriving gas", "is": "a molecule of HCl", "lengths_Å": {"Cl161–H162": 1.28}, "stiff_vibrations_per_cm": [2979], "bonded_neighbours_Å": {"Cl161": "H162 1.28", "H162": "Cl161 1.28"}, "bader_charges_e": {"Cl161": -0.3, "H162": 0.3}, "hirshfeld_charges_e": {"Cl161": -0.11, "H162": 0.11}, "homo_lumo_gap_eV": {"r²SCAN+rVV10": 7.79, "HSE06-D3(BJ)": 8.3}}, {"state": "the path's start", "is": "a minimum", "energy_eV": -0.15, "lengths_Å": {"C113–Cl161": 4.29, "H145–H162": 2.08, "Cl161–H162": 1.28, "C113–H145": 1.1}, "stiff_vibrations_per_cm": [2895, 2992, 3026], "bonded_neighbours_Å": {"C113": "H145 1.10, C98 1.54, C102 1.54, C116 1.62", "H145": "C113 1.10", "Cl161": "H162 1.28", "H162": "Cl161 1.28"}, "bader_charges_e": {"C113": 0.03, "H145": -0.05, "Cl161": -0.3, "H162": 0.29, "sum over the atoms from the gas": -0.02}, "hirshfeld_charges_e": {"C113": -0.03, "H145": 0.02, "Cl161": -0.09, "H162": 0.1}, "gap_eV": {"r²SCAN+rVV10": 4.18, "HSE06-D3(BJ)": 4.67}, "dipole_e_Å": -0.2}, {"state": "the saddle", "is": "a saddle", "energy_eV": 3.06, "lengths_Å": {"C113–Cl161": 3.73, "H145–H162": 0.77, "Cl161–H162": 2.17, "C113–H145": 2.42}, "angles_deg": {"H162–Cl161–C113": 41, "H145–C113–Cl161": 52, "Cl161–H162–H145": 176, "C113–H145–H162": 90}, "imaginary_wavenumber_per_cm": 417, "stiff_vibrations_per_cm": [1326, 3074, 3773], "bonded_neighbours_Å": {"C113": "C98 1.46, C102 1.47, C116 1.57", "H145": "H162 0.77", "Cl161": "none", "H162": "H145 0.77"}, "hirshfeld_charges_e": {"C113": 0.13, "H145": -0.05, "Cl161": -0.41, "H162": -0.03}, "gap_eV": {"r²SCAN+rVV10": 0.93, "HSE06-D3(BJ)": 1.58}, "dipole_e_Å": -1.33}, {"state": "the path's end", "is": "a minimum", "energy_eV": 0.53, "lengths_Å": {"C113–Cl161": 1.82, "H145–H162": 0.75, "Cl161–H162": 3.27, "C113–H145": 4.78}, "stiff_vibrations_per_cm": [3052, 4351], "bonded_neighbours_Å": {"C113": "C102 1.54, C98 1.54, C116 1.62, Cl161 1.82", "H145": "H162 0.75", "Cl161": "C113 1.82", "H162": "H145 0.75"}, "bader_charges_e": {"C113": 0.11, "H145": -0.03, "Cl161": -0.32, "H162": 0.03}, "hirshfeld_charges_e": {"C113": 0.05, "H145": 0.0, "Cl161": -0.01, "H162": -0.01}, "gap_eV": {"r²SCAN+rVV10": 4.38, "HSE06-D3(BJ)": 4.62}, "dipole_e_Å": -0.23}, {"state": "the surface after the step", "is": "a minimum", "lengths_Å": {"C113–Cl161": 1.82}, "stiff_vibrations_per_cm": [3055], "bonded_neighbours_Å": {"C113": "C98 1.54, C102 1.54, C116 1.62, Cl161 1.82", "Cl161": "C113 1.82"}, "bader_charges_e": {"C113": 0.11, "Cl161": -0.32}, "hirshfeld_charges_e": {"C113": 0.05, "Cl161": -0.02}, "gap_eV": {"r²SCAN+rVV10": 4.38, "HSE06-D3(BJ)": 4.62}, "band_edges_from_the_vacuum_eV": {"r²SCAN+rVV10": {"highest_filled": -5.06, "lowest_empty": -0.68}, "HSE06-D3(BJ)": {"highest_filled": -5.54, "lowest_empty": -0.92}}, "dipole_e_Å": -0.23}, {"state": "the leaving gas", "is": "a molecule of H₂", "lengths_Å": {"H145–H162": 0.74}, "stiff_vibrations_per_cm": [4387], "bonded_neighbours_Å": {"H145": "H162 0.74", "H162": "H145 0.74"}, "bader_charges_e": {"H145": 0.0, "H162": 0.0}, "hirshfeld_charges_e": {"H145": 0.0, "H162": 0.0}, "homo_lumo_gap_eV": {"r²SCAN+rVV10": 10.86, "HSE06-D3(BJ)": 11.46}}]}, "structures": {"about": "Positions in Å of the reacting groups and the atoms that hold them, with the vacuum along +z. The minima and saddles are r²SCAN+rVV10's. The slab is periodic in its plane, so two bonded atoms may be printed a cell apart.", "the path's start": "C98 6.29 8.74 12.31; C102 8.81 8.74 12.31; C113 7.55 8.37 13.12; C116 7.55 6.75 13.10; H145 7.56 8.79 14.13; Cl161 6.19 10.31 16.69; H162 6.37 9.70 15.58", "the saddle": "C98 6.29 8.79 12.35; C102 8.80 8.78 12.33; C113 7.54 8.32 12.92; C116 7.54 6.76 13.10; H145 8.43 8.60 15.16; Cl161 5.84 9.80 15.90; H162 7.76 8.93 15.38", "the path's end": "C98 6.28 8.74 12.32; C102 8.81 8.74 12.32; C113 7.55 8.35 13.11; C116 7.55 6.73 13.09; H145 10.90 7.60 16.44; Cl161 7.55 8.93 14.84; H162 10.23 7.92 16.41"}, "run_times": ["search for the step's paths with the learned potential PET-MAD and D3(BJ) (162 atoms): 9,639 s on 16 vCPUs (AMD EPYC).", "starts for a second search with the learned potential PET-MAD and D3(BJ) (162 atoms): 414 s on 8 vCPUs (AMD EPYC).", "searches for saddles and their ends with a learned potential, and not DFT (162 atoms): 138 s on one shared H100.", "single points on a second search's paths with the learned potential PET-MAD and D3(BJ) (162 atoms): 66 s on 4 vCPUs (AMD EPYC).", "search for the lowest product with the learned potential PET-MAD and D3(BJ) (162 atoms): 173 s on 16 vCPUs (Intel Xeon).", "first guesses at the step's saddles with the learned potential PET-MAD and D3(BJ) (162 atoms): 346 s on 16 vCPUs (Intel Xeon).", "relaxations with a learned potential, and not DFT (160 atoms): 19 s on one shared H100.", "checks of the proposed structures with the learned potential PET-MAD and D3(BJ) (162 atoms): 40 s on 8 vCPUs (AMD EPYC).", "single points of a molecule or a capped cluster in HSE06-D3(BJ), ωB97M-V, r²SCAN+rVV10, in a triple-zeta basis, in PySCF, 7 runs (2 to 16 atoms): 6 to 128 s each on 8 vCPUs (AMD EPYC, Intel Xeon).", "CCSD(T) of a molecule or a capped cluster in a triple-zeta basis, with MP2 in a quadruple-zeta one, in PySCF, 7 runs (2 to 16 atoms): 5 to 174 s each on 8 vCPUs (AMD EPYC, Intel Xeon)."]}